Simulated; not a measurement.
{"fragment": "Ta(NH2)Br3", "formula": "TaH2NBr3", "face": "ε-TaN(10-11)", "about": "Part of a network of reactions for the thermal atomic layer deposition of TaN on itself. The slab was cut from the crystal at rev-vdW-DF2's lattice (a = 5.210, c = 2.913 Å), and is 9.2 Å thick, with its lowest 58% of atoms held and N outermost. In rev-vdW-DF2 it had the lowest surface energy of 12 endings with the film's own formula, of 4 low-index faces that aren't polar, each in its smallest cell. In rev-vdW-DF2's tests of this slab with Cl, CO and an adatom, a finer k-mesh than the energies' moved an energy of adsorption by up to 0.02 eV (0.7%), a wider cell (where the site was the same) by 0.006 eV (0.3%), and more held layers by 0.03 eV (1.1%), where the percentages are of those energies' mean size. Vibrations are taken on a rigid slab, so by the reduced mass the stretch of a bond to one of its N, other than H's, can be a quarter or more too low. The film is taken to be this form of the crystal, though it may grow in another, or be amorphous.", "method": "Plane-wave PAW DFT. rev-vdW-DF2 made the structures and vibrations, from starts that learned potentials proposed, and r²SCAN+rVV10, optB88-vdW and RPBE are single points on those structures. optB88-vdW is close kin to rev-vdW-DF2, so their agreement shows little, and RPBE has no dispersion, so it binds large fragments too weakly. A star marks what is adsorbed. Each fragment is alone in its cell on a clean face, where a film that grows is crowded and rough. Energies are electronic, with no zero-point energy unless they say so. The slab is Ta48N48, with its lowest 56 atoms held, in a cell of 1.12 nm² by 25 Å, with a dipole correction. Its k-mesh is 2×2 shifted for structures and 3×3 shifted for energies, which are extrapolated from a Gaussian smearing of 0.2 eV. Each energy had a search for lower electronic states. rev-vdW-DF2's also tested for a magnet, and the other methods have spin only where it found one. Free molecules and solids were relaxed in rev-vdW-DF2 too, in cells and meshes of their own, and each method has one cutoff for them and the slab. Atoms count as bonded within 1.22 times the sum of their covalent radii plus 0.1 Å, and hollows of different stacking aren't told apart. Wavenumbers are with the slab held still, so by the reduced mass the stretch of a bond to one of its atoms is too low, by up to about half where that atom is much the lighter.", "search": "The learned potential PET-MAD relaxed 112 starts, which were made by docking it at random sites. It then tried 96 changes to the lowest. Another learned potential relaxed 144 more starts. DFT relaxed 5 of the proposed structures.", "known_errors": ["Against 9 binding energies of H, O and small molecules on Ru, Rh and Ir, derived from measurements, the mean absolute error was 0.33 eV (29% of the mean size) in rev-vdW-DF2, 0.49 (43%) in r²SCAN+rVV10, 0.33 (29%) in optB88-vdW and 0.29 (25%) in RPBE. In rev-vdW-DF2, all of them were too strong. RPBE's error is mostly that of NH₃ and two alkanes, which it binds too weakly or not at all. In rev-vdW-DF2, 7 differences between them of over 0.2 eV (0.61 on average) were 25% off, and 100% had the right sign. So rev-vdW-DF2 missed our pass mark (0.2 eV and 25%, with differences under 50% off and 85% right in sign). Trends between faces are barely tested. No measured case had a halogen, a precursor or a large ligand, or was on Mo or a compound.", "In all 26 whole reactions that were checked against tabulated enthalpies (of metal halides, carbonyls and RuO₄), all four methods put the way from the gaseous precursor to the film too far uphill, by a mean 1.6 to 1.9 eV a molecule (47% to 57% of the mean size). Their spread doesn't show this error, and how it's shared among the steps is unknown.", "A random 75 early fragments were searched again, about three times as hard and from another seed. In rev-vdW-DF2 that found a state over 0.1 eV lower (3% of a mean formation energy) in 6 of them, by at most 0.8 eV. The larger ones among them had had about 50 to 65 starts on PET-MAD, where later ones have 112."], "first_starts_that_became_something_else_on_PET-MAD": {"Ta(NH2)Br2* + Br*": 45, "TaBr2* + NH2* + Br*": 3, "TaBr3* + NH2*": 2, "Ta(NH2)Br* + 2 Br*": 2}, "formation_energy_eV": {"reaction": "Ta(solid) + 3 HBr(g) + NH3(g) → Ta(NH2)Br3* + 2 H2(g)", "rev-vdW-DF2": -7.31, "r²SCAN+rVV10": -7.88, "optB88-vdW": -7.67, "RPBE": -5.31, "range": "2.57 eV, 36% of their mean size (0.57 eV without RPBE)", "signs": "agree"}, "in_rev-vdW-DF2": {"bonded": "Ta to 1 N and 4 Ta; Br to 1 Ta (×2); Br to 2 Ta; N to 1 Ta", "bonds_to_the_slab_Å": {"Ta1–N(s)": [2.04], "Ta1–Ta(s)": [2.59, 3.44, 3.45, 3.59], "Br2–Ta(s)": [2.68], "Br3–Ta(s)": [2.7, 3.09], "Br4–Ta(s)": [2.73], "N5–Ta(s)": [2.4]}, "own_bonds_Å": {"Ta1–Br2": 2.66, "Ta1–Br3": 3.07, "Ta1–Br4": 2.76, "Ta1–N5": 2.14, "N5–H6": 1.02, "N5–H7": 1.03}, "bader_charge_e": -0.75, "bader_charges_e": {"Ta1": 1.54, "Br2": -0.58, "Br3": -0.59, "Br4": -0.58, "N5": -1.26, "H6": 0.35, "H7": 0.37}, "work_function_eV": {"clean": 4.28, "with_it": 4.2}, "d_band_centre_of_the_bonded_atoms_when_clean_eV": 0.89, "largest_move_of_a_slab_atom_Å": 0.17, "wavenumbers_cm-1": "40 54 60 79 81 84 111 133 140 164 165 185 263 287 453 564 742 767 1497 3334 3426", "poses_and_their_eV_above_it_on_the_structures_mesh": [["Ta to 1 N and 4 Ta; Br to 1 Ta (×2); Br to 2 Ta; N to 1 Ta", 0.0], ["Ta to 1 N and 4 Ta; Br to 1 Ta (×2); N to 1 Ta", 0.14], ["Ta to 2 N and 4 Ta; Br to 2 Ta; Br to 1 Ta; N to 2 Ta", 0.2]], "structure_Å": "Ta1 0.00 0.00 1.24; Br2 -2.04 1.57 1.93; Br3 2.77 -1.27 1.64; Br4 -1.68 -1.97 2.18; N5 1.33 1.66 1.50; H6 2.22 1.47 1.98; H7 0.90 2.46 1.97; Ta(s) -0.25 -0.05 -1.34; Ta(s) 1.66 2.50 -0.72; Ta(s) -1.51 2.56 -0.50; Ta(s) -1.52 -2.58 -0.48; N(s) 0.23 -1.64 0.03; Ta(s) 1.69 -2.70 -0.88; Ta(s) 3.89 -0.07 -0.51"}, "doubts": ["Some of these results are doubtful; see the notes after them."], "notes_on_the_results": {"doubts": ["In DFT 2 of its 5 starts didn't stay whole, and the lowest of those became Ta(NH2)Br2* + Br*, so this minimum may be a high and short-lived one, whose energy is no guide to how strongly the face binds it."]}, "run_times": ["a search for a fragment's poses with the learned potential PET-MAD (103 atoms): 749 s on 16 vCPUs (AMD EPYC).", "relaxations with a learned potential, and not DFT (103 atoms): 25 s on one shared H100.", "rev-vdW-DF2 relaxation of a slab, 6 runs (96 to 103 atoms): 72 to 1,008 s each on 16 vCPUs (AMD EPYC, Intel Xeon).", "rev-vdW-DF2 single point on a slab, with a search for lower electronic states, 3 runs (96 to 103 atoms): 51 to 1,033 s each on 16 vCPUs (Intel Xeon).", "r²SCAN+rVV10 single point on a slab, with a search for lower electronic states, 2 runs (96 to 103 atoms): 458 to 514 s each on 16 vCPUs (Intel Xeon).", "optB88-vdW single point on a slab, with a search for lower electronic states, 2 runs (96 to 103 atoms): 78 to 112 s each on 16 vCPUs (AMD EPYC).", "RPBE single point on a slab, with a search for lower electronic states, 2 runs (96 to 103 atoms): 113 to 153 s each on 16 vCPUs (AMD EPYC, Intel Xeon).", "rev-vdW-DF2 force constants of an adsorbate by finite differences in the DFT code, 2 runs (103 atoms): 465 to 592 s each on 16 vCPUs (AMD EPYC)."]}